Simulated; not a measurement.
{"formula": "C14H10ClN3Pt", "space_group": "C2/c", "property": "electric field gradients and quadrupole couplings", "method": {"name": "r²SCAN+rVV10", "program": "dft", "known_error": "In our tests on 74 crystals, 83 quadrupole couplings of various elements lay typically 10% from the measured ones, and within 25% four times in five, though small ones can be far off."}, "notes": ["The gradients are for atoms at rest. Vzz is the tensor's principal value of largest size. A coupling is the size of eQVzz/h, for the isotope's tabulated quadrupole moment Q (Stone, IAEA, INDC(NDS)-0833, 2021). A site's number counts its element's sites in the structure's order.", "Spin–orbit coupling is left out, which can move the gradients at and beside Pt. In our tests it moved some heavy elements' by next to nothing, and Bi's in Bi₂Se₃ by over half.", "Our tests had no ²H, and no ¹⁴N in a molecule. Where water or a CH₃, NH₃ or NH₄ group turns, a measured coupling is an average, and can be far smaller.", "The remaining notes are on the crystal's structure and ground state.", "In a crystal of molecules, the gap in r²SCAN+rVV10 was typically 35 to 45% narrower than by G₀W₀ in our tests."], "caution": "Some of these results are doubtful; see the notes after them.", "values": {"sites": {"Pt": {"Vzz_1e21_V_per_m2": null}, "C1": {"Vzz_1e21_V_per_m2": 1.17, "asymmetry": 0.71}, "C2": {"Vzz_1e21_V_per_m2": -1.18, "asymmetry": 0.82}, "C3": {"Vzz_1e21_V_per_m2": 3.59, "asymmetry": 0.1}, "C4": {"Vzz_1e21_V_per_m2": -2.79, "asymmetry": 0.53}, "C5": {"Vzz_1e21_V_per_m2": 2.67, "asymmetry": 0.11}, "C6": {"Vzz_1e21_V_per_m2": -2.92, "asymmetry": 0.99}, "C7": {"Vzz_1e21_V_per_m2": 2.69, "asymmetry": 0.18}, "N1": {"Vzz_1e21_V_per_m2": 2.0, "asymmetry": 0.57, "isotope": "14N", "quadrupole_coupling_size_MHz": 0.987, "highest_NQR_line_MHz": 0.88}, "N2": {"Vzz_1e21_V_per_m2": -2.82, "asymmetry": 0.81, "isotope": "14N", "quadrupole_coupling_size_MHz": 1.39, "highest_NQR_line_MHz": 1.33}, "H1": {"Vzz_1e21_V_per_m2": 3.06, "asymmetry": 0.08, "isotope": "2H", "quadrupole_coupling_size_MHz": 0.212, "highest_NQR_line_MHz": 0.163}, "H2": {"Vzz_1e21_V_per_m2": 2.86, "asymmetry": 0.05, "isotope": "2H", "quadrupole_coupling_size_MHz": 0.198, "highest_NQR_line_MHz": 0.151}, "H3": {"Vzz_1e21_V_per_m2": 2.77, "asymmetry": 0.08, "isotope": "2H", "quadrupole_coupling_size_MHz": 0.191, "highest_NQR_line_MHz": 0.147}, "H4": {"Vzz_1e21_V_per_m2": 2.81, "asymmetry": 0.08, "isotope": "2H", "quadrupole_coupling_size_MHz": 0.194, "highest_NQR_line_MHz": 0.149}, "H5": {"Vzz_1e21_V_per_m2": 2.9, "asymmetry": 0.08, "isotope": "2H", "quadrupole_coupling_size_MHz": 0.2, "highest_NQR_line_MHz": 0.155}, "Cl": {"Vzz_1e21_V_per_m2": 15.5, "asymmetry": 0.08, "Vzz_axis": "along b (towards a neighbouring Pt)", "isotope": "35Cl", "quadrupole_coupling_size_MHz": 30.6, "highest_NQR_line_MHz": 15.3}}}, "structure": {"cell": {"a": 10.851, "b": 13.312, "c": 8.478, "beta": 99.57}, "sites": [["Pt", "4e", 0, 0.0757, 0.25], ["C", "8f", 0.0511, 0.2224, 0.7087], ["C", "8f", 0.0816, 0.1209, 0.6845], ["C", "8f", 0.1597, 0.4794, 0.5168], ["C", "8f", 0.1675, 0.0575, 0.6175], ["C", "8f", 0.1828, 0.4185, 0.0025], ["C", "8f", 0.2192, 0.1107, 0.0732], ["C", "8f", 0.2343, 0.4099, 0.456], ["N", "4e", 0, 0.9344, 0.25], ["N", "8f", 0.1463, 0.0445, 0.1325], ["H", "8f", 0.0972, 0.2878, 0.671], ["H", "8f", 0.0842, 0.4542, 0.5763], ["H", "8f", 0.1269, 0.3622, 0.0503], ["H", "8f", 0.1961, 0.1889, 0.0887], ["H", "8f", 0.2171, 0.3301, 0.4627], ["Cl", "4e", 0, 0.2514, 0.25]], "relaxed_in": "r²SCAN+rVV10", "starting_structure": "a measured one from the Crystallography Open Database"}, "ground_state": {"method": "r²SCAN+rVV10", "program": "dft", "energy_above_hull_meV_per_atom": 236, "magnetic_order": "none"}, "notes_on_the_results": {"notes": ["In 10²¹ V/m², Vzz comes out as −16.9 (asymmetry 0.88) at Pt. That isn't given as a value, since it's what is left of large parts that cancel, on which our codes have disagreed.", "By Löwdin's projections, Cl's p orbital along the axis of Vzz holds 1.69 electrons, and the two across it 1.95 each on average. These counts move charge from anions to cations, so they compare only between sites with like neighbours, and to about 0.03 electron. In our tests such counts followed large changes of a gradient, but not always those of about 10%.", "Where the asymmetry is near 1, Vzz's sign and axis say little."]}, "run_times": {"this_property": ["r²SCAN+rVV10 single point with electric field gradients (58 atoms, 75 k-points): 42 s on 16 vCPUs (Intel Xeon).", "r²SCAN+rVV10 single point (58 atoms, 75 k-points): 18 s on 16 vCPUs (AMD EPYC).", "Together these used 16 vCPU-minutes."]}}